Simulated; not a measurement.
{"series": "Capture at the (0/-1) level of Si_Hf in Hf₀.₅Zr₀.₅O₂ in hafnia's polar orthorhombic form, with Hf and Zr in alternate (001) planes, alone and with a neighbouring defect", "what_changes": "the neighbour", "about": "These values are gathered from the members' own records, and the series may have further members that aren't given here. A pair of members is compared in the methods that have both. The methods disagree on it if two put it in opposite orders, each by more than any stated margin, and it's otherwise too close to tell if one is within that margin. Signs are counted likewise. A percentage is null where the mean size is within the margin. Agreement between methods doesn't show that they're right.", "quantities": [{"quantity": "the level above the valence band, in eV", "methods_and_checks": ["DFT, in supercells of 120 to 224 sites, with the screened hybrid HSE06, r²SCAN with 1/ε∞ of exact exchange (DD-r²SCAN), the middle-range hybrid HISS and plain r²SCAN. Each has its own band edges and its own curves, along the line between the two charges' minima. A small v is a vacancy. HSE06's levels passed their lab check, missing 55 measured ones, mostly in Si, Ge and GaN, by 0.13 eV on average (10% of the gap), while HISS's and r²SCAN's failed it. HSE06's differences within a host missed by 0.14 eV, nearly their own mean size, its only three in oxides were about 0.4 eV too shallow, and no gate oxide or silicon nitride was checked."], "members": [{"member": "Si_Hf–v_Hf", "note": "Its own record has further notes.", "DD-r²SCAN": 1.96, "HISS": 2.29, "r²SCAN": 0.89}, {"member": "Si_Hf–v_Zr", "note": "-1 is never the stable charge. Its own record has further notes. Its 0 is a form that was reached from a neighbouring charge, 0.43 eV (8% of the gap) under the search's, and other members may have such a form uncounted. The search for starts, in HSE06 or r²SCAN, met a state well under its own lowest Si_Hf–v_Zr(0), at this charge or another, in which the host had rearranged further or another defect had formed. That state wasn't taken as a start.", "HSE06": 1.8, "DD-r²SCAN": 1.99, "HISS": 2.31, "r²SCAN": 0.95}, {"member": "Si_Hf–H_i", "note": "0 is never the stable charge. Its own record has further notes.", "HSE06": 2.38, "DD-r²SCAN": 2.76, "HISS": 2.95, "r²SCAN": 1.62}, {"member": "C_O–Si_Hf", "note": "It lies on site 4 of O's 4 kinds (2 Hf and 2 Zr at a mean 2.19 Å in the crystal). 0 is never the stable charge. -1 is never the stable charge. Its own record has further notes.", "HSE06": 3.52, "DD-r²SCAN": 3.73, "HISS": 4.06, "r²SCAN": 2.64}, {"member": "Al_Zr–Si_Hf", "note": "Its own record has further notes. The search for starts, in HSE06 or r²SCAN, met a state well under its own lowest Al_Zr–Si_Hf(0), at this charge or another, in which the host had rearranged further or another defect had formed. That state wasn't taken as a start.", "HSE06": 1.13, "DD-r²SCAN": 1.52, "HISS": 1.64, "r²SCAN": 0.44}, {"member": "Si_Hf–Si_Hf", "note": "-1 is never the stable charge. Its own record has further notes.", "HSE06": 5.18, "DD-r²SCAN": 5.52, "HISS": 5.77, "r²SCAN": 4.36}, {"member": "Si_Hf–Sr_Hf", "note": "-1 is never the stable charge. Its own record has further notes.", "HSE06": 1.95, "DD-r²SCAN": 2.12, "HISS": 2.56, "r²SCAN": 0.89}, {"member": "La_Hf–Si_Hf", "note": "Its own record has further notes. The search for starts, in HSE06 or r²SCAN, met a state well under its own lowest La_Hf–Si_Hf(0), at this charge or another, in which the host had rearranged further or another defect had formed. That state wasn't taken as a start.", "HSE06": 1.15, "DD-r²SCAN": 1.53, "HISS": 1.63, "r²SCAN": 0.5}, {"member": "La_Zr–Si_Hf", "note": "Its own record has further notes. The search for starts, in HSE06 or r²SCAN, met a state well under its own lowest La_Zr–Si_Hf(0), at this charge or another, in which the host had rearranged further or another defect had formed. That state wasn't taken as a start.", "HSE06": 0.96, "DD-r²SCAN": 1.31, "HISS": 1.4}, {"member": "Si_Hf–W_Hf", "note": "Its own record has further notes.", "HSE06": 4.38, "DD-r²SCAN": 4.7, "HISS": 4.99, "r²SCAN": 3.63}]}, {"quantity": "the mean of the two charges' relaxation energies, in eV", "methods_and_checks": ["DFT, in supercells of 120 to 224 sites, with the screened hybrid HSE06, r²SCAN with 1/ε∞ of exact exchange (DD-r²SCAN), the middle-range hybrid HISS and plain r²SCAN. Each has its own band edges and its own curves, along the line between the two charges' minima. A small v is a vacancy. These missed their lab check: 20 in HSE06, mostly in GaN, were too large by 0.17 eV on average (53% of their mean), as an offset and not a factor, though changes within a host were good to 28%."], "members": [{"member": "Si_Hf–v_Hf", "note": "Its own record has further notes. HSE06's, DD-r²SCAN's, HISS's and r²SCAN's rest on an extended curve.", "HSE06": 3.5, "DD-r²SCAN": 3.64, "HISS": 4.14, "r²SCAN": 2.76}, {"member": "Si_Hf–v_Zr", "note": "-1 is never the stable charge. Its own record has further notes. Its 0 is a form that was reached from a neighbouring charge, 0.43 eV (8% of the gap) under the search's, and other members may have such a form uncounted. HSE06's, DD-r²SCAN's, HISS's and r²SCAN's rest on an extended curve.", "HSE06": 3.58, "DD-r²SCAN": 3.68, "r²SCAN": 2.89}, {"member": "Si_Hf–H_i", "note": "0 is never the stable charge. Its own record has further notes. r²SCAN's rests on an extended curve.", "HSE06": 2.47, "HISS": 2.84, "r²SCAN": 2.21}, {"member": "C_O–Si_Hf", "note": "It lies on site 4 of O's 4 kinds (2 Hf and 2 Zr at a mean 2.19 Å in the crystal). 0 is never the stable charge. -1 is never the stable charge. Its own record has further notes. HSE06's, DD-r²SCAN's, HISS's and r²SCAN's rest on an extended curve.", "DD-r²SCAN": 2.43, "r²SCAN": 2.25}, {"member": "Al_Zr–Si_Hf", "note": "Its own record has further notes. HSE06's and r²SCAN's rest on an extended curve.", "HSE06": 1.67, "DD-r²SCAN": 1.62, "HISS": 1.86, "r²SCAN": 1.38}, {"member": "Si_Hf–Si_Hf", "note": "-1 is never the stable charge. Its own record has further notes. HSE06's, DD-r²SCAN's, HISS's and r²SCAN's rest on an extended curve.", "HSE06": 1.0, "DD-r²SCAN": 1.02, "HISS": 1.07, "r²SCAN": 0.93}, {"member": "Si_Hf–Sr_Hf", "note": "-1 is never the stable charge. Its own record has further notes. HSE06's, DD-r²SCAN's, HISS's and r²SCAN's rest on an extended curve. In r²SCAN the relaxation energy of Si_Hf–Sr_Hf(0) is from a calculated point that the curves leave out, where the carrier has partly spread.", "HSE06": 3.35, "DD-r²SCAN": 3.42, "HISS": 3.93}, {"member": "La_Hf–Si_Hf", "note": "Its own record has further notes. r²SCAN's rests on an extended curve.", "HSE06": 1.44, "DD-r²SCAN": 1.49, "HISS": 1.61, "r²SCAN": 1.13}, {"member": "La_Zr–Si_Hf", "note": "Its own record has further notes. HSE06's and r²SCAN's rest on an extended curve.", "HSE06": 1.5, "DD-r²SCAN": 1.54, "HISS": 1.68}, {"member": "Si_Hf–W_Hf", "note": "Its own record has further notes.", "HSE06": 1.08, "DD-r²SCAN": 1.13, "HISS": 1.17}]}, {"quantity": "the classical barrier to capturing an electron, in eV, where the level is in the gap and the curves give one under 2.5", "methods_and_checks": ["DFT, in supercells of 120 to 224 sites, with the screened hybrid HSE06, r²SCAN with 1/ε∞ of exact exchange (DD-r²SCAN), the middle-range hybrid HISS and plain r²SCAN. Each has its own band edges and its own curves, along the line between the two charges' minima. A small v is a vacancy. These missed their lab check: half of 16 in HSE06 were 0.12 to 2.3 eV where the measured activation energy is under 0.09, so a high one doesn't show that the real capture is slow."], "members": [{"member": "Si_Hf–v_Hf", "note": "Its own record has further notes. HSE06's, DD-r²SCAN's, HISS's and r²SCAN's rest on an extended curve.", "HSE06": 0.04, "DD-r²SCAN": 0.01, "HISS": 0.07, "r²SCAN": 0.01}, {"member": "Si_Hf–v_Zr", "note": "-1 is never the stable charge. Its own record has further notes. Its 0 is a form that was reached from a neighbouring charge, 0.43 eV (8% of the gap) under the search's, and other members may have such a form uncounted. HSE06's, DD-r²SCAN's and r²SCAN's rest on an extended curve.", "HSE06": 0.07, "DD-r²SCAN": 0.02, "r²SCAN": 0.04}, {"member": "Si_Hf–H_i", "note": "0 is never the stable charge. Its own record has further notes.", "HISS": 0.08, "r²SCAN": 0.01}, {"member": "C_O–Si_Hf", "note": "It lies on site 4 of O's 4 kinds (2 Hf and 2 Zr at a mean 2.19 Å in the crystal). 0 is never the stable charge. -1 is never the stable charge. Its own record has further notes. HSE06's, DD-r²SCAN's, HISS's and r²SCAN's rest on an extended curve.", "HSE06": 0.08, "DD-r²SCAN": 0.01, "HISS": 0.08, "r²SCAN": 0.09}, {"member": "Al_Zr–Si_Hf", "note": "Its own record has further notes."}, {"member": "Si_Hf–Si_Hf", "note": "-1 is never the stable charge. Its own record has further notes. HSE06's, DD-r²SCAN's, HISS's and r²SCAN's rest on an extended curve.", "HSE06": 0.07, "DD-r²SCAN": 0.01, "HISS": 0.03}, {"member": "Si_Hf–Sr_Hf", "note": "-1 is never the stable charge. Its own record has further notes. HSE06's and HISS's rest on an extended curve.", "HSE06": 0.01, "HISS": 0.03}, {"member": "La_Hf–Si_Hf", "note": "Its own record has further notes. r²SCAN's rests on an extended curve."}, {"member": "La_Zr–Si_Hf", "note": "Its own record has further notes."}, {"member": "Si_Hf–W_Hf", "note": "Its own record has further notes. HSE06's and DD-r²SCAN's rest on an extended curve.", "HSE06": 0.01, "DD-r²SCAN": 0.06, "HISS": 0.03, "r²SCAN": 0.0}]}, {"quantity": "the classical barrier to capturing a hole, in eV, where the level is in the gap and the curves give one under 2.5", "methods_and_checks": ["DFT, in supercells of 120 to 224 sites, with the screened hybrid HSE06, r²SCAN with 1/ε∞ of exact exchange (DD-r²SCAN), the middle-range hybrid HISS and plain r²SCAN. Each has its own band edges and its own curves, along the line between the two charges' minima. A small v is a vacancy. These missed their lab check: half of 16 in HSE06 were 0.12 to 2.3 eV where the measured activation energy is under 0.09, so a high one doesn't show that the real capture is slow."], "members": [{"member": "Si_Hf–v_Hf", "note": "Its own record has further notes."}, {"member": "Si_Hf–v_Zr", "note": "-1 is never the stable charge. Its own record has further notes. Its 0 is a form that was reached from a neighbouring charge, 0.43 eV (8% of the gap) under the search's, and other members may have such a form uncounted. r²SCAN's rests on an extended curve."}, {"member": "Si_Hf–H_i", "note": "0 is never the stable charge. Its own record has further notes. HISS's and r²SCAN's rest on an extended curve. In HSE06 the carrier moves to other atoms on the way to the valence band, and the curves follow it.", "HSE06": 0.04, "HISS": 0.06, "r²SCAN": 0.0}, {"member": "C_O–Si_Hf", "note": "It lies on site 4 of O's 4 kinds (2 Hf and 2 Zr at a mean 2.19 Å in the crystal). 0 is never the stable charge. -1 is never the stable charge. Its own record has further notes."}, {"member": "Al_Zr–Si_Hf", "note": "Its own record has further notes. HSE06's, DD-r²SCAN's, HISS's and r²SCAN's rest on an extended curve.", "HSE06": 0.04, "DD-r²SCAN": 0.01, "HISS": 0.01}, {"member": "Si_Hf–Si_Hf", "note": "-1 is never the stable charge. Its own record has further notes. HSE06's is over 2.5."}, {"member": "Si_Hf–Sr_Hf", "note": "-1 is never the stable charge. Its own record has further notes.", "DD-r²SCAN": 0.08, "HISS": 0.09}, {"member": "La_Hf–Si_Hf", "note": "Its own record has further notes. DD-r²SCAN's, HISS's and r²SCAN's rest on an extended curve.", "HSE06": 0.0, "DD-r²SCAN": 0.02, "HISS": 0.01, "r²SCAN": 0.05}, {"member": "La_Zr–Si_Hf", "note": "Its own record has further notes. HSE06's, DD-r²SCAN's and r²SCAN's rest on an extended curve.", "HSE06": 0.02, "DD-r²SCAN": 0.01, "HISS": 0.0}, {"member": "Si_Hf–W_Hf", "note": "Its own record has further notes. HSE06's is over 2.5. r²SCAN's rests on an extended curve."}]}]}